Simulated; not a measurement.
{"formula": "Bi10O12(SeO4)3", "space_group": "C2", "property": "point defect", "of": {"defect": "Mg on Bi's site", "site": ["Bi", "4c", 0.2412, 0.4961, 0.8152]}, "method": {"name": "HSE06 supercell at one k-point, with the atoms held where r²SCAN left them after a search in PBEsol, and corrected for its size", "program": "VASP 6.6.1, with our DFT code for the band gap and the permittivities, and pydefect 0.10.1 for the correction"}, "notes": ["Only the nearest neighbours are listed, so longer bonds may be left out.", "In such a compound of Bi, HSE06's gap may be too wide as well as too narrow, and the levels' depths err with it.", "The remaining notes are on the crystal's structure and ground state.", "With spin–orbit coupling a gap in r²SCAN is usually too narrow, so it needn't be nearer the real one than the gap without."], "caution": "Some of these results are doubtful; see the notes after them.", "structure": {"cell": {"a": 23.791, "b": 5.706, "c": 8.502, "beta": 97}, "sites": [["Bi", "4c", 0.0347, 0, 0.3156], ["Bi", "4c", 0.077, 0.4985, 0.5877], ["Bi", "4c", 0.1463, 0.4959, 0.2398], ["Bi", "4c", 0.1933, 0.9236, 0.5443], ["Bi", "4c", 0.2412, 0.4961, 0.8152], ["Se", "2a", 0, 0.4875, 0], ["Se", "4c", 0.1304, 0.9728, 0.9177], ["O", "2b", 0, 0.2064, 0.5], ["O", "2b", 0, 0.7231, 0.5], ["O", "4c", 0.0201, 0.3278, 0.8553], ["O", "4c", 0.0526, 0.6543, 0.079], ["O", "4c", 0.0798, 0.9031, 0.7759], ["O", "4c", 0.1007, 0.274, 0.3942], ["O", "4c", 0.1077, 0.7578, 0.4154], ["O", "4c", 0.1127, 0.0972, 0.0794], ["O", "4c", 0.1686, 0.7366, 0.9735], ["O", "4c", 0.1739, 0.1518, 0.8371], ["O", "4c", 0.1771, 0.5726, 0.6336], ["O", "4c", 0.2207, 0.7593, 0.3395], ["O", "4c", 0.2235, 0.2758, 0.3129]], "relaxed_in": "r²SCAN", "starting_structure": "a guess, made by putting other elements into another crystal's structure, and relaxing or resizing it with learned potentials"}, "values": {"host_band_gap_eV": 3.91, "stable_charges": [2, -1], "further_charges_may_be_stable": true, "transition_levels": [{"charges": "+2/-1", "above_valence_band_eV": 1.24, "below_conduction_band_eV": 2.67}]}, "ground_state": {"method": "r²SCAN", "program": "our DFT code", "energy_above_hull_meV_per_atom": 0, "magnetic_order": "none"}, "notes_on_the_results": {"notes": ["Charges from +3 to −1 were calculated, in a supercell of 74 atoms whose images lie 10.2 Å apart. There, at one mean-value k-point, away from Γ, VASP relaxed 19 defect structures with PBEsol, and then, with r²SCAN, the best at each charge that the defect held. A relaxation stops, often at its first step in the second functional, once it is predicted to gain under 4 meV more in the first or 8 meV in the second, and that gain is counted. One that runs out of steps may have up to 50 meV left. The size correction (after Kumagai and Oba) uses a static permittivity of 20 to 44 by axis. Of three sites it is on the one that is lowest at a charge of −1, by 0.17 and 0.36 eV in PBEsol. Its other charges were started only there, and on another site its levels may differ. Of the five sites that Bi has, only three were calculated.", "VASP then ran HSE06 on five of the defect's structures and on the perfect cell, with the atoms held. Those are the states that were stable in r²SCAN or might become so, and the hybrid hasn't tested any other charge. The valence-band top is the perfect cell's highest level, moved by r²SCAN's step from its k-point to the true top, and the gap of 3.9 eV is HSE06's by our DFT code. These values leave out spin–orbit coupling, which narrows the ground state's gap by 0.28 eV.", "As the Fermi level rises through the gap, the defect's charge goes from +2 to −1. (+2/−1) lies 1.24 eV above the valence-band top and 2.67 eV below the conduction-band bottom. It takes more than one electron at once (negative U), and there the charge +1 lies 0.02 eV higher and 0 lies 0.63 eV higher.", "Counting from the valence-band top, the study from r²SCAN's energies, in the same gap, has (+2/+1) at 1.13 eV; (+1/−1) at 1.17 eV.", "At a charge of −1, it has 5 O at 1.98 to 2.28 Å, where Bi had 3 O at 2.08 to 2.16 Å, and lies 0.3 Å off the site, and one O atom has moved 1.0 Å towards the defect's site. At a charge of +2, with one unpaired electron and 95% of the atoms' spin on two O, it has 6 O at 2.00 to 2.17 Å, where Bi had 3 O at 2.08 to 2.16 Å, and lies 0.5 Å off the site, and one O atom has moved 1.4 Å off its site, and two O have formed a bond of 1.35 Å.", "At a charge of +2, HSE06 leaves a force of 1.3 eV/Å, net of any in the perfect cell, on an atom, so that state might gain up to some tenths of an eV by relaxing.", "At a charge of +1 at least one starting structure didn't settle, or rearranged the whole cell, and is left out.", "The remaining notes are on the crystal's structure and ground state.", "The ground state's band edges weren't searched for again with spin–orbit coupling, so its gap with that may be too wide.", "Without spin–orbit coupling, a wide gap in r²SCAN of an oxide of Bi is typically within about 10% of the measured edge of absorption."], "on_the_method": {"known_error": "Only two deep acceptors' levels were checked, which were 0.06 and 0.13 eV deeper than measured."}}, "run_times": {"this_property": ["Our DFT code, r²SCAN single point, 2 runs (37 atoms): 15 s (25 k-points) and 37 s (80 k-points) on 16 vCPUs (AMD EPYC).", "Our DFT code, HSE06 single point with band energies (37 atoms, 15 k-points, bands at 6 k-points): 19 min on 16 vCPUs (Intel Xeon).", "Our DFT code, r²SCAN single point with band energies (37 atoms, 36 k-points, bands at 4 k-points): 30 s on 16 vCPUs (Intel Xeon).", "Our DFT code, r²SCAN DFPT Γ-point phonons, permittivity and Born charges with their ground state (37 atoms, 25 k-points, further k-points of its own for the field's response): 4.6 min on 16 vCPUs (AMD EPYC).", "Our DFT code, r²SCAN DFPT Γ-point phonons with their ground state (37 atoms, 80 k-points): 14 min on 16 vCPUs (AMD EPYC).", "pydefect, finite-size charge corrections, 32 runs: 2 to 4 s each on 4 vCPUs, summing to 76 s.", "Its runs, timed or not, include those on the perfect crystal, and the semilocal search for the defect's structures."]}}